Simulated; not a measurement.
{"formula": "PtTeSe4", "space_group": "C2/m", "property": "point defect", "of": {"defect": "interstitial H"}, "method": {"name": "DD-RSH-CAM supercell at one k-point, with the atoms held where r²SCAN+rVV10 left them after a search in PBEsol, and corrected for its size", "program": "VASP 6.6.1, with our DFT code for the band gap and the permittivities, and pydefect 0.10.1 for the correction", "known_error": "Hydrogen's levels were 0.13 eV from measured ones on average in eight semiconductors."}, "notes": ["Charges from +1 to −1 were calculated, in a supercell of 48 atoms whose images lie 10.1 Å apart. There, at one mean-value k-point, away from Γ, VASP relaxed twelve defect structures with PBEsol, and then, with r²SCAN+rVV10, the best at each charge that the defect held. A relaxation stops, often at its first step in the second functional, once it is predicted to gain under 4 meV more in the first or 8 meV in the second, and that gain is counted. One that runs out of steps may have up to 50 meV left. The size correction (after Kumagai and Oba) uses a static permittivity of 13 to 63 by axis, from our DFT code's perturbation theory with r²SCAN. That functional gives this crystal a direct gap of only 0.40 eV, so the permittivity is a rough one, from a coarse k-mesh that avoids the points of high symmetry.", "Only its likeliest places were calculated, so a lower one may have been missed. Only the nearest neighbours are listed, so longer bonds may be left out.", "The remaining notes are on the crystal's structure and ground state.", "Without spin–orbit coupling, a narrow gap in r²SCAN+rVV10 of a compound of Sb, Te, Hg or Tl can be too wide as well as too narrow."], "caution": "Some of these results are doubtful; see the notes after them.", "structure": {"cell": {"a": 12.075, "b": 3.797, "c": 6.588, "beta": 101.02}, "sites": [["Pt", "2a", 0, 0, 0], ["Te", "2d", 0, 0.5, 0.5], ["Se", "4i", 0.1329, 0, 0.3474], ["Se", "4i", 0.3791, 0, 0.0923]], "relaxed_in": "r²SCAN+rVV10", "starting_structure": "a calculated one from the Open Quantum Materials Database"}, "values": {"host_band_gap_eV": 0.32, "stable_charges": [1, -1], "further_charges_may_be_stable": true, "transition_levels": [{"charges": "+1/-1", "above_valence_band_eV": 0.1, "below_conduction_band_eV": 0.22}]}, "ground_state": {"method": "r²SCAN+rVV10", "program": "our DFT code", "energy_above_hull_meV_per_atom": 63, "magnetic_order": "none"}, "notes_on_the_results": {"notes": ["VASP then ran DD-RSH-CAM on two of the defect's structures and on the perfect cell, with the atoms held. Those are the states that were stable in r²SCAN or might become so, and the hybrid hasn't tested any other charge. The valence-band top is the perfect cell's highest level, moved by r²SCAN's step from its k-point to the true top, and the gap of 0.3 eV is DD-RSH-CAM's by our DFT code. These values leave out spin–orbit coupling, which widens the ground state's gap by 0.02 eV. DD-RSH-CAM's share of exact exchange falls from 100% at short range to 5% at long range, which is the inverse of the crystal's electronic permittivity, and is half way between at 0.4 Å. Where a band edge is made of d levels whose shell isn't full, DD-RSH-CAM's gap can be far too wide: by 1 to 3 eV in the monoxides from MnO to NiO (Liu et al., 2020, J. Phys.: Condens. Matter 32, 015502). In our tests it is 0.7 eV too wide in TiO₂, whose shell is empty, and in LiCoO₂, whose cobalt has no moment, it is 6.5 eV where HSE06 gives 4.2.", "As the Fermi level rises through the gap, the defect's charge goes from +1 to −1. (+1/−1) lies 0.10 eV above the valence-band top and 0.22 eV below the conduction-band bottom. It takes more than one electron at once, but there the charge 0 lies 0.09 eV higher by a hydrogen-like estimate, so near that a negative U isn't shown.", "Counting from the valence-band top, the study from r²SCAN+rVV10's energies, in HSE06's gap of 0.4 eV, has (+1/−1) at 0.03 eV. That puts (+1/−1) 0.39 eV below HSE06's conduction-band bottom.", "At a charge of +1, it has 1 Se at 1.52 Å. At a charge of −1, it has 1 Pt at 1.61 Å and 1 Se at 1.87 Å, and one Se atom has moved 0.8 Å away from it.", "The level (+1/−1) lies so near the valence-band top that the charge +1 may not be stable.", "The remaining notes are on the crystal's structure and ground state.", "The crystal's relaxation began in space group P-1 with 6 atoms in the primitive cell, and ended within 0.03 Å of the higher symmetry of space group C2/m."]}, "run_times": {"this_property": ["Our DFT code, r²SCAN DFPT permittivity and Born charges with their ground state, 2 runs (6 atoms): 91 s (72 k-points) and 16 min (288 k-points, 2,160-point k-mesh for the field's response in a reduced basis, 5,376-point k-mesh for the sum of the electric susceptibility) on 16 vCPUs.", "Our DFT code, RPA@r²SCAN dielectric matrix at one q-point with its ground state (6 atoms, 4 k-points, 1,331 empty bands, 150 eV screening cutoff): 26 s on 16 vCPUs (Intel Xeon).", "Our DFT code, DD-RSH-CAM single point, 2 runs (6 atoms, 112 k-points): 98 s to 2.3 min each on 16 vCPUs.", "Our DFT code, DD-RSH-CAM's screened stand-in single point with band energies, 3 runs (6 atoms, 112 k-points): from 3.1 min (bands at 9 k-points) to 4.9 min (bands at 15 k-points) on 16 vCPUs (Intel Xeon), summing to 12 min.", "Our DFT code, r²SCAN single point, 2 runs (6 atoms): 6 s (72 k-points) and 15 s (288 k-points) on 4 vCPUs (AMD EPYC).", "Our DFT code, r²SCAN single point with band energies (6 atoms, 160 k-points, bands at 390 k-points): 10 s on 16 vCPUs (AMD EPYC).", "Our DFT code, r²SCAN single point with band energies, 2 runs (6 atoms, 160 k-points): 14 s (bands at 91 k-points) and 14 s (bands at 90 k-points) on 4 vCPUs (AMD EPYC).", "Our DFT code, HSE06 single point with band energies, 3 runs (6 atoms, 112 k-points): from 3.0 min (bands at 9 k-points) to 4.0 min (bands at 14 k-points) on 16 vCPUs (AMD EPYC), summing to 10 min.", "Our DFT code, HSE06 single point (6 atoms, 112 k-points): 87 s on 16 vCPUs (AMD EPYC).", "Our DFT code, r²SCAN single point with band energies (6 atoms, 128 k-points, bands at 4 k-points): 10 s on 4 vCPUs (AMD EPYC).", "Our DFT code, r²SCAN DFPT Γ-point phonons with their ground state (6 atoms, 72 k-points): 4.5 min on 16 vCPUs (AMD EPYC).", "pydefect, finite-size charge corrections, 14 runs: 2 to 4 s each on 4 vCPUs, summing to 40 s.", "Its runs, timed or not, include those on the perfect crystal, and the semilocal search for the defect's structures."]}}